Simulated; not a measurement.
{"film": "Ru", "face": "Ru(0001)", "precursor": "Ru(EtCp)2", "co_reactants": ["O2", "NH3"], "abbreviations": {"EtCpH": "1-ethylcyclopentadiene, C7H10", "EtCp": "ethylcyclopentadienyl, C7H9"}, "about": "A calculated cycle of thermal atomic layer deposition (ALD), in growth on one face of the film itself, so it says nothing of nucleation on another material. Its values are calculated, and use a measurement only where they say so. The precursor and the process may never have been tried, and volatility wasn't calculated. * marks an adsorbed species, (g) a gas and (s) a solid. Formulas show which atoms are joined, and no multiple bonds.", "caveat": "In rev-vdW-DF2's tests of this slab with Cl, CO and an adatom, a finer k-mesh than the energies' moved an energy of adsorption by up to 0.01 eV (0.5%), a wider cell (where the site was the same) by 0.01 eV (0.6%), and more held layers by 0.07 eV (3.3%), where the percentages are of those energies' mean size.", "series": ["Thermal ALD on Ru(0001) with O2 and then NH3, in which the metal's precursor changes", "Thermal ALD on Ru(0001) from Ru(EtCp)2, in which the co-reactant changes", "Thermal ALD from Ru(EtCp)2 and O2 and then NH3, in which the film or its face changes"], "conditions": "Ru(EtCp)2 at 10 Pa for 2 s, then O2 at 100 Pa for 10 s, then NH3 at 100 Pa for 10 s, each followed by 5 s in vacuum.", "method": {"slab": "The slab was cut from the crystal at rev-vdW-DF2's lattice (a = 2.711, c = 4.276 Å), and is 6.4 Å thick, with its lowest 50% of atoms held.", "dft": "Plane-wave PAW DFT in our DFT code. Each adsorbed fragment and each step was calculated alone on a slab about 11 to 14 Å wide. Learned potentials proposed poses and paths, and rev-vdW-DF2 gave the structures and the adsorbates' harmonic vibrations. r²SCAN+rVV10, optB88-vdW and RPBE are single points on those. optB88-vdW is close kin to rev-vdW-DF2, so their agreement shows little. RPBE has no dispersion, and can leave a molecule unbound on those structures, which acts as a false barrier to its landing, so its kinetics means little for bulky precursors.", "network": "The steps were listed by rule: the loss of each ligand, the scissions of small fragments, chosen transfers of H and of ligands, and the ways to volatile products. A step outside that list may be faster. A metal complex or silane that any of our cycles doses is taken only in the pose in which it lands, even where a step makes it on the face. Some have a form that is lower by 0.2 to about 2 eV, so such a step can be far too slow. A larger ligand breaks down only by the one or two routes that a rough search with the learned potential PET-MAD found easiest, and takes H in one order. That choice matters: for one Ru precursor, adding other cycles' carbon fragments cut the growth 7 to 600 times, and the precursor's own deposition thousands of times.", "rates": "Harmonic transition-state theory, on the adsorbates' own modes less a saddle's lowest, with those under 50 cm⁻¹ raised to that, and ideal gases with their full entropy. There's no tunnelling, and equivalent paths count once. Diffusion and a molecule's landing in its adsorbed state are assumed to have no barrier. An atom joins or leaves a solid, with no barrier, as a bare adatom. On a flat face a lone one usually lies well above the solid, so the last ligand may leave more easily at a real step or island. A metal atom can also do so with one of the face's O, as at a kink, and in a further run with one halogen. Either can give etching, which may or may not be real. Where DFT's layers of a compound film's own elements, or of Al or Zn, gather into islands, atoms also pass straight between those and the solids, which can speed etching as well as growth, though a step's values are a lone adatom's. Other atoms first have to leave theirs.", "simulation": "Our own mean-field rate equations, with 15 sites a nm² and nothing fitted to measurements, ran from the clean face for up to 100 cycles. Residues can go on building up for thousands, so even a growth that isn't marked as still changing may later fall, or stop. By-products never return, one with a metal, Si or B but no C or H leaves no faster than its vapour pressure in that functional allows (where it isn't also a reactant, and the calculated solids and 100 Pa of O2 can make it up; RPBE's is often many powers of ten above the others', and can give false etching), and the face keeps its structure. In a cycle, residues stay on top and block the face, and a solid that their chemical potentials favour is only noted. The precursor was also run by itself, on the steps that all its cycles on this face share, and once more with its metal's carbides, nitrides, oxides and phosphides free to grow and one atomic layer of the film within reach. Any carbon of its own can also become graphite, with no barrier, in a third such run, and in no other. In those three its own O, and its N except on a nitride, are crowded as its other fragments are. No other solid has a surface of its own, so the model can miss the growth of an oxide that ends a real window. The cycles ended sooner only where they repeated exactly, or were very slow to integrate. Any others are marked as still changing if their deposit varied by over 5% plus 0.005 atoms a nm² in the last 30, unless they swing. A swing's mean can depend on the time steps. Bare foreign adatoms that are under 1e-20 a site name no solid, unless the face also holds islands of them, or bare carbon chains.", "crowding": "A fragment's binding weakens as in DFT's layers of it, or of one with the same two or more atoms other than H, and steeply beyond the densest, which a small cell can make too sharp for a large ligand. Any other, and NH3, is raised by the layer's spreading pressure times its van der Waals footprint, and if it's volatile by at most its binding. Any attraction in DFT's layers is left out, unless single atoms gather into islands. A gas with a calculated vapour pressure counts as volatile above 1e-4 Pa, a sharp switch that can itself start or stop the growth. Only this cycle's own layers lend their curves, so another cycle on this face may crowd the same fragment differently. A molecule that may lie on top of the layer takes almost no room, so one that evaporates slowly can pile up past a layer. A metal complex's saddle is raised as its reactants are, and any other by the mean of its two sides. There are no hydrogen bonds between unlike species, so NH3 and H2O are hindered too much. In 5678 of our rev-vdW-DF2 calculations of a fragment or a saddle in a layer of another, made after this rule was chosen, the mean rise was 0.52 eV, and 0.80 eV by this rule, whose mean error was 0.50 eV (77% of the rises' mean size). 40% of those layers were of O, CO, Cl or F, and 75% on pure metals. A full layer can jam, since a step's products need their whole size in it, which can give a false lack of growth. Growth can be very sensitive to those sizes: making one residue 7% smaller cut one cycle's a hundredfold, and giving fragments that differ only in H their own sizes, in place of one, moved some onsets by over 200 K, in several functionals alike. The model also assumes that H crowds only H, that bare metal atoms crowd only each other, that a co-reactant's own O, N, halogen, Si, B, Al or Zn species crowd only each other (but for O beside a halide or oxide precursor), and that all the rest crowd each other. In DFT's layers those groups do crowd each other. The assumption stands in for a real layer's defects and for reactions on top of it, so the groups' amounts can add up to more than a real face holds. One further run has a single group. Where a layer was calculated in two cells, and its lone fragment binds more strongly in the wider one than in the narrower, that gain is left out, as is any smaller repulsion."}, "checks_against_measurements": ["This model missed our pass mark against published processes (70% of each outcome right, and temperatures within 50 K, better than guessing their median and 75% in order). So did an earlier version, whose cases guided its changes. It ran at its own doses, on flat faces, and is fitted to no case, but wasn't built blind to any. Growth counted, self-limited or not, at any temperature that the paper tried, unless one foreign solid stayed favoured. The figures are rev-vdW-DF2's. Its new cases are too few for a pass. Of 6 processes that grew the metal, it grew it in 3, but all of those are just old cases with one more dose. In 6 that grew an oxide or a nitride, it grew no metal, but nothing else either. For 7 precursors, its temperatures of decomposition were a mean 219 K from the published ones (42% of the absolute temperature; +162 K with its sign), or 120 K (23%; +40 K) if their carbon can become graphite, against 85 K for guessing their median. Many of the published ones are only upper bounds, and one is disputed. On the old cases, which are no test of the changes, it grew the metal in 19 of the 24 that did (RPBE in 4, and rev-vdW-DF2 in 2 if every adsorbate crowds every other), and wrongly in 3 of the 11 that didn't. It was off by 78 K (16%; +58 K) in 18 lowest reported temperatures of growth, against 47 K for guessing, and by 267 K (50%; +255 K) in 8 of decomposition, or 126 K (24%; +37 K) with graphite, against 86 K. Temperatures outside 50 to 650 °C count as those ends, and without graphite 9 of the 15 precursors didn't decompose below 650 °C. Most of the processes that grew the metal burn the ligands of Ru, Rh or Ir, and none confirms the model's growth from a chloride, or of a silicide or an aluminide.", "Against the tabulated enthalpies of 26 whole reactions of 12 precursors (halides, carbonyls and RuO₄), for each molecule of precursor, the mean absolute error was 1.57 eV (47% of the mean size) in rev-vdW-DF2, 1.59 (47%) in r²SCAN+rVV10, 1.94 (57%) in optB88-vdW and 1.76 (52%) in RPBE. Every one was too far uphill in every method, so the methods' spread doesn't show this error. VASP repeated three of them in all but RPBE, and was a further 0.05 to 0.36 eV uphill (2% to 13% of the error). In rev-vdW-DF2, 93 differences between them of over 0.3 eV (5.1 on average) were 15% off, and 95% had the right sign. So rev-vdW-DF2 missed our pass mark (0.5 eV and 15%). For 3 that burn two precursors' ligands, the mean absolute error was 5.53 eV (8.9% of the mean size) in rev-vdW-DF2, 4.46 (7.1%) in r²SCAN+rVV10, 5.67 (9.1%) in optB88-vdW and 4.88 (7.8%) in RPBE. So rev-vdW-DF2 missed our pass mark (the same).", "Against 15 barriers of small molecules on Ru, Rh, Ir and NiAl, derived from measurements (three are those of functionals that match molecular beams, one of them RPBE), the mean absolute error was 0.41 eV (46% of the mean size) in rev-vdW-DF2, 0.50 (55%) in r²SCAN+rVV10, 0.35 (39%) in optB88-vdW and 0.16 (18%) in RPBE. On average rev-vdW-DF2 put the 7 from the gas 0.56 eV (77%) too low, the 5 splittings on the surface 0.29 eV (31%) too low and the 3 recombinations 0.28 eV (22%) too high. In rev-vdW-DF2, 29 differences between them of over 0.2 eV (0.87 on average) were 58% off, and 86% had the right sign. So rev-vdW-DF2 missed our pass mark (0.2 eV and 25%, with differences under 50% off and 85% right in sign). RPBE met it. Trends between faces are barely tested. No measured case had a halogen, a precursor or a large ligand, or was on Mo or a silicide.", "Against 9 binding energies of H, O and small molecules on Ru, Rh and Ir, derived from measurements, the mean absolute error was 0.33 eV (29% of the mean size) in rev-vdW-DF2, 0.49 (43%) in r²SCAN+rVV10, 0.33 (29%) in optB88-vdW and 0.29 (25%) in RPBE. In rev-vdW-DF2, all of them were too strong. RPBE's error is mostly that of NH₃ and two alkanes, which it binds too weakly or not at all. In rev-vdW-DF2, 7 differences between them of over 0.2 eV (0.61 on average) were 25% off, and 100% had the right sign. So rev-vdW-DF2 missed our pass mark (0.2 eV and 25%, with differences under 50% off and 85% right in sign). Trends between faces are barely tested. No measured case had a halogen, a precursor or a large ligand, or was on Mo or a compound."], "this_network": {"fragments": 102, "steps": {"with a saddle": 172, "with no saddle on their lowest proposed path": 4, "with an estimated top": 3}, "layers": 17}, "how_steps_are_given": "Each functional's list is the reaction energy and the barrier (electronic, in eV), and log10 of the rate constant per second at 200, 300 and 400 °C. All are for the bare face, and count from reactants that lie apart, so crowding changes them. A rate is the constant times each reactant's coverage, and a landing's is for one site at its dose's pressure. The bonds and the prefactor are rev-vdW-DF2's, and the prefactor goes with the electronic barrier at 300 °C. The lists of fastest steps rank only scissions, chosen transfers and desorption, and not additions or most other reverse steps, which may be faster.", "cycle": {"simulation": "rev-vdW-DF2's at 350 °C", "outcome": "self-limited growth", "its last cycle's balance for each Ru atom, to two figures, without traces but with side reactions, which an endless supply of gas can make huge": "Ru(EtCp)2(g) + 14 O2(g) → Ru(s) + 13 CO2(g) + 0.7 CO(g) + 8.6 H2(g) + 0.38 H2O(g)", "route": "One closed route along that cycle's net flows, for one unit of Ru. Others run beside it, so its net reaction needn't be the balance. On balance this route takes up no NH3.", "net": {"reaction": "Ru(EtCp)2(g) + 14 O2(g) → Ru(s) + 14 CO2(g) + 9 H2(g)", "electronic energy, and free energy at 200, 300 and 400 °C with each gas at 1 bar, in eV": {"rev-vdW-DF2": [-54.26, -59.84, -60.74, -61.67], "r²SCAN+rVV10": [-52.86, -58.43, -59.33, -60.26], "optB88-vdW": [-54.68, -60.26, -61.16, -62.09], "RPBE": [-53.83, -59.4, -60.3, -61.24]}, "agreement": "The functionals agree on the sign at 300 °C, where they differ by up to 1.83 eV, or 3% of its mean size.", "by_other_methods": {"about": "Enthalpy at 298 K, partly from measurement. The gases and the solid's free atoms are in each method, in Gaussians, with rev-vdW-DF2's vibrations. The atoms condense by their elements' measured enthalpies of sublimation (CRC Handbook, 2000), and a compound forms from its elements in rev-vdW-DF2. It has no spin–orbit coupling, whose lowering of a heavy atom would put deposition further downhill. No rate or simulation uses it. Against the tabulated enthalpies of 12 reductions of gaseous halides and oxides by H₂, the mean absolute error was 0.46 eV (20% of the mean size) in ωB97M-V, 0.55 (23%) in ωB97M(2) and 0.35 (15%) in CCSD(T). So ωB97M-V missed our pass mark (0.5 eV and 15%). On the 26 reactions by which the slabs' methods were checked, the mean absolute error was 0.72 eV (21% of the mean size) in ωB97M-V, 0.85 (25%) in ωB97M(2) and 0.32 (9.4%) in CCSD(T). On the 3 that burn ligands, the mean absolute error was 1.68 eV (2.7% of the mean size) in ωB97M-V, 1.68 (2.7%) in ωB97M(2) and 0.32 (2.1%) in CCSD(T) (on the 1 that gave a value). No scored case had Rh or Ir.", "enthalpy_at_25_°C_eV": {"CCSD(T)": -57.63, "ωB97M-V": -56.8, "ωB97M(2)": -56.67}}}, "doses": [{"dose": "Ru(EtCp)2", "sum": "Ru(EtCp)2(g) → Ru(s) + 7/2 CCHCHC* + 11/2 H2(g)", "steps": [{"step": "Ru(EtCp)2(g) → Ru(EtCp)2*", "rev-vdW-DF2": [-1.45, 0.0, 3.7, 3.6, 3.6], "r²SCAN+rVV10": [-1.83, 0.0, 3.7, 3.6, 3.6], "optB88-vdW": [-1.45, 0.0, 3.7, 3.6, 3.6], "RPBE": [0.58, 0.58, -7.1, -5.9, -5.1]}, {"step": "Ru(EtCp)2* → Ru(cyclo[C(CHCH3)CHCHCHCH])(EtCp)* + H*", "rev-vdW-DF2": [-2.03, 0.39, 10.0, 10.5, 10.9], "r²SCAN+rVV10": [-2.22, 0.37, 10.3, 10.8, 11.1], "optB88-vdW": [-1.85, 0.52, 8.6, 9.4, 10.0], "RPBE": [-0.9, 0.7, 6.8, 7.9, 8.7], "bonds_at_the_saddle": "C–H 1.45 Å", "log10_prefactor": 14.0}, {"step": "Ru(cyclo[C(CHCH3)CHCHCHCH])(EtCp)* → Ru(EtCp)* + cyclo[C(CHCH3)CHCHCHCH]*", "rev-vdW-DF2": [-0.86, 0.1, 12.1, 12.3, 12.5], "r²SCAN+rVV10": [-0.89, 0.13, 11.8, 12.1, 12.3], "optB88-vdW": [-0.93, 0.07, 12.5, 12.7, 12.8], "RPBE": [-1.11, 0.18, 11.3, 11.6, 11.9], "bonds_at_the_saddle": "Ru–C 2.59 Å", "log10_prefactor": 13.2}, {"step": "Ru(EtCp)* → Ru(cyclo[C(CHCH3)CHCHCHCH])* + H*", "rev-vdW-DF2": [-0.16, 0.72, 6.3, 7.3, 8.1], "r²SCAN+rVV10": [-0.23, 0.71, 6.4, 7.4, 8.2], "optB88-vdW": [0.09, 0.83, 5.1, 6.3, 7.2], "RPBE": [0.87, 1.09, 2.3, 4.0, 5.3], "bonds_at_the_saddle": "C–H 1.62 Å", "log10_prefactor": 13.6}, {"step": "Ru(cyclo[C(CHCH3)CHCHCHCH])* → Ru* + cyclo[C(CHCH3)CHCHCHCH]*", "rev-vdW-DF2": [-0.47, 0.45, 7.8, 8.7, 9.4], "r²SCAN+rVV10": [-0.49, 0.44, 8.0, 8.9, 9.5], "optB88-vdW": [-0.51, 0.43, 8.1, 8.9, 9.6], "RPBE": [-0.56, 0.45, 7.9, 8.8, 9.4], "bonds_at_the_saddle": "Ru–C 2.54 Å", "log10_prefactor": 12.7}, {"step": "cyclo[C(CHCH3)CHCHCHCH]* → cyclo[C(CHCH2)CHCHCHCH]* + H*", "times": "2", "rev-vdW-DF2": [-0.41, 0.56, 8.0, 8.8, 9.4], "r²SCAN+rVV10": [-0.52, 0.54, 8.2, 9.0, 9.6], "optB88-vdW": [-0.26, 0.66, 6.9, 7.9, 8.7], "RPBE": [-0.18, 0.69, 6.5, 7.6, 8.4], "bonds_at_the_saddle": "C–H 1.38 Å", "log10_prefactor": 13.7}, {"step": "cyclo[C(CHCH2)CHCHCHCH]* → cyclo[C(CHCH)CHCHCHCH]* + H*", "times": "2", "rev-vdW-DF2": [-0.18, 0.42, 9.8, 10.3, 10.7], "r²SCAN+rVV10": [-0.22, 0.42, 9.8, 10.4, 10.8], "optB88-vdW": [-0.1, 0.49, 9.0, 9.7, 10.2], "RPBE": [-0.09, 0.5, 8.9, 9.6, 10.1], "bonds_at_the_saddle": "C–H 1.59 Å", "log10_prefactor": 14.0}, {"step": "cyclo[C(CHCH)CHCHCHCH]* → cyclo[C(CHC)CHCHCHCH]* + H*", "times": "2", "rev-vdW-DF2": [-0.24, 0.36, 10.5, 11.0, 11.4], "r²SCAN+rVV10": [-0.29, 0.35, 10.5, 11.0, 11.4], "optB88-vdW": [-0.18, 0.4, 10.0, 10.6, 11.0], "RPBE": [-0.21, 0.38, 10.2, 10.8, 11.2], "bonds_at_the_saddle": "C–H 1.61 Å", "log10_prefactor": 14.1}, {"step": "cyclo[C(CHC)CHCHCHCH]* → CHCHCHC(CH)CHC*", "times": "2", "rev-vdW-DF2": [0.29, 0.95, 3.1, 4.8, 6.0], "r²SCAN+rVV10": [0.22, 1.0, 2.5, 4.3, 5.5], "optB88-vdW": [0.44, 1.01, 2.5, 4.2, 5.5], "RPBE": [0.43, 1.0, 2.5, 4.3, 5.5], "bonds_at_the_saddle": "C–C 1.99 Å", "log10_prefactor": 13.1}, {"step": "CHCHCHC(CH)CHC* → CCHCHC(CH)CHC* + H*", "times": "2", "rev-vdW-DF2": [-0.34, 0.25, 11.5, 11.8, 12.1], "r²SCAN+rVV10": [-0.38, 0.25, 11.5, 11.8, 12.1], "optB88-vdW": [-0.31, 0.27, 11.2, 11.6, 11.9], "RPBE": [-0.33, 0.25, 11.4, 11.8, 12.0], "bonds_at_the_saddle": "C–H 1.60 Å", "log10_prefactor": 14.0}, {"step": "CCHCHC(CH)CHC* → CCHCHC(C)CHC* + H*", "times": "2", "rev-vdW-DF2": [-0.23, 0.34, 10.6, 11.2, 11.6], "r²SCAN+rVV10": [-0.27, 0.39, 10.1, 10.7, 11.2], "optB88-vdW": [-0.18, 0.29, 11.2, 11.6, 12.0], "RPBE": [-0.19, 0.18, 12.4, 12.6, 12.8], "bonds_at_the_saddle": "C–H 1.61 Å", "log10_prefactor": 14.2}, {"step": "CCHCHC(C)CHC* → CCHCHCCHC* + C*", "times": "2", "rev-vdW-DF2": [-0.17, 0.99, 3.0, 4.8, 6.1], "r²SCAN+rVV10": [-0.28, 1.05, 2.4, 4.3, 5.7], "optB88-vdW": [-0.17, 0.9, 4.0, 5.6, 6.8], "RPBE": [-0.19, 0.83, 4.7, 6.3, 7.3], "bonds_at_the_saddle": "C–C 2.16 Å", "log10_prefactor": 13.5}, {"step": "CCHCHCCHC* → CCHCHC* + CHC*", "times": "2", "rev-vdW-DF2": [-0.03, 1.11, 2.3, 4.3, 5.7], "r²SCAN+rVV10": [-0.11, 1.12, 2.2, 4.2, 5.6], "optB88-vdW": [0.01, 1.7, 3.8, 5.3], "RPBE": [-0.05, 1.13, 2.1, 4.1, 5.6], "bonds_at_the_saddle": "C–C 1.89 Å", "log10_prefactor": 14.0}, {"step": "CHC* → CH* + C*", "times": "1/2", "rev-vdW-DF2": [-0.3, 1.04, 2.1, 3.9, 5.3], "r²SCAN+rVV10": [-0.41, 1.07, 1.8, 3.7, 5.1], "optB88-vdW": [-0.32, 1.03, 2.2, 4.0, 5.4], "RPBE": [-0.26, 1.05, 2.0, 3.9, 5.2], "bonds_at_the_saddle": "C–C 2.12 Å", "log10_prefactor": 13.1}, {"step": "CH* → C* + H*", "times": "1/2", "rev-vdW-DF2": [0.05, 0.84, 5.2, 6.6, 7.6], "r²SCAN+rVV10": [-0.04, 0.82, 5.4, 6.8, 7.8], "optB88-vdW": [0.11, 0.9, 4.6, 6.1, 7.2], "RPBE": [0.12, 0.9, 4.7, 6.2, 7.2], "bonds_at_the_saddle": "C–H 1.62 Å", "log10_prefactor": 14.1}, {"step": "CHC* + C* → CCHC*", "times": "3/2", "rev-vdW-DF2": [0.33, 1.23, 0.0, 2.3, 3.9], "r²SCAN+rVV10": [0.47, 1.34, -1.1, 1.4, 3.1], "optB88-vdW": [0.3, 1.25, -0.1, 2.2, 3.8], "RPBE": [0.27, 1.23, 0.1, 2.3, 3.9], "bonds_at_the_saddle": "C–C 1.90 Å", "log10_prefactor": 13.1}, {"step": "CCHC* + H* → CHCHC*", "times": "3/2", "rev-vdW-DF2": [-0.09, 0.56, 7.3, 8.3, 9.1], "r²SCAN+rVV10": [-0.06, 0.6, 6.9, 8.0, 8.8], "optB88-vdW": [-0.17, 0.56, 7.3, 8.4, 9.1], "RPBE": [-0.14, 0.56, 7.3, 8.4, 9.1], "bonds_at_the_saddle": "C–H 1.67 Å", "log10_prefactor": 13.3}, {"step": "CHCHC* + C* → CCHCHC*", "times": "3/2", "rev-vdW-DF2": [-0.28, 1.02, 2.0, 3.9, 5.3], "r²SCAN+rVV10": [-0.14, 0.5, 2.7, 4.2], "optB88-vdW": [-0.3, 1.04, 1.8, 3.8, 5.1], "RPBE": [-0.34, 1.01, 2.1, 4.0, 5.4], "bonds_at_the_saddle": "C–C 2.00 Å", "log10_prefactor": 12.9}, {"step": "2 H* → H2*, with no saddle by assumption", "times": "11/2", "note": "Many starts of H2* fell apart as they relaxed on the learned potential PET-MAD, so the simulation lets it split and rejoin with no saddle, beside any path that has one. DFT didn't test that.", "reaction_energy_eV": {"rev-vdW-DF2": 0.71, "r²SCAN+rVV10": 0.77, "optB88-vdW": 0.67, "RPBE": 0.66}}, {"step": "H2* → H2(g)", "times": "11/2", "rev-vdW-DF2": [0.52, 0.52, 9.1, 9.9, 10.5], "r²SCAN+rVV10": [0.69, 0.69, 7.3, 8.5, 9.3], "optB88-vdW": [0.44, 0.44, 9.9, 10.6, 11.1], "RPBE": [0.28, 0.28, 11.6, 12.0, 12.3], "log10_prefactor": 14.5}, {"step": "Ru* → Ru(s)", "reaction_energy_eV": {"rev-vdW-DF2": -1.34, "r²SCAN+rVV10": -1.37, "optB88-vdW": -1.26, "RPBE": -1.24}}]}, {"dose": "O2", "sum": "7/2 CCHCHC* + 14 O2(g) → 14 CO2(g) + 7/2 H2(g)", "steps": [{"step": "CCHCHC* → CHCHC* + C*", "times": "7/2", "rev-vdW-DF2": [0.28, 1.3, -0.4, 1.9, 3.6], "r²SCAN+rVV10": [0.14, 1.3, -0.4, 2.0, 3.6], "optB88-vdW": [0.3, 1.33, -0.7, 1.7, 3.4], "RPBE": [0.34, 1.35, -1.0, 1.5, 3.2], "bonds_at_the_saddle": "C–C 2.00 Å", "log10_prefactor": 13.4}, {"step": "CHCHC* → CCHC* + H*", "times": "7/2", "rev-vdW-DF2": [0.09, 0.65, 7.6, 8.6, 9.3], "r²SCAN+rVV10": [0.06, 0.66, 7.5, 8.5, 9.2], "optB88-vdW": [0.17, 0.73, 6.7, 7.9, 8.7], "RPBE": [0.14, 0.7, 7.0, 8.1, 8.9], "bonds_at_the_saddle": "C–H 1.67 Å", "log10_prefactor": 14.3}, {"step": "CCHC* → CHC* + C*", "times": "7/2", "rev-vdW-DF2": [-0.33, 0.91, 4.3, 5.9, 7.1], "r²SCAN+rVV10": [-0.47, 0.86, 4.7, 6.3, 7.4], "optB88-vdW": [-0.3, 0.95, 3.9, 5.6, 6.8], "RPBE": [-0.27, 0.96, 3.7, 5.5, 6.7], "bonds_at_the_saddle": "C–C 1.90 Å", "log10_prefactor": 13.9}, {"step": "O2(g) → O2*", "times": "14", "rev-vdW-DF2": [-1.0, 0.0, 5.2, 5.1, 5.1], "r²SCAN+rVV10": [-0.82, 0.0, 5.2, 5.1, 5.1], "optB88-vdW": [-1.02, 0.0, 5.2, 5.1, 5.1], "RPBE": [-0.36, 0.0, 5.2, 5.0, 4.7]}, {"step": "CHC* → CH* + C*", "times": "7/2", "values": "as above"}, {"step": "O2* → 2 O*, with no saddle by assumption", "times": "14", "note": "Many starts of O2* fell apart as they relaxed on the learned potential PET-MAD, so the simulation lets it split and rejoin with no saddle, beside any path that has one. DFT didn't test that.", "reaction_energy_eV": {"rev-vdW-DF2": -5.12, "r²SCAN+rVV10": -5.59, "optB88-vdW": -5.11, "RPBE": -4.73}}, {"step": "CH* → C* + H*", "times": "7/2", "values": "as above"}, {"step": "C* + O* → CO*", "times": "14", "rev-vdW-DF2": [0.25, 2.28, -10.4, -6.1, -3.2], "r²SCAN+rVV10": [0.44, 2.51, -12.7, -8.1, -4.8], "optB88-vdW": [0.18, 2.3, -10.6, -6.3, -3.3], "RPBE": [-0.21, 2.21, -9.6, -5.5, -2.6], "bonds_at_the_saddle": "C–O 1.77 Å", "log10_prefactor": 13.9}, {"step": "CO* + O* → CO2*", "times": "14", "rev-vdW-DF2": [1.39, 1.67, -4.9, -1.8, 0.4], "r²SCAN+rVV10": [1.45, 1.85, -6.7, -3.3, -0.9], "optB88-vdW": [1.46, 1.68, -5.0, -1.9, 0.3], "RPBE": [1.5, 1.68, -4.9, -1.8, 0.3], "bonds_at_the_saddle": "O–C 1.69 Å", "log10_prefactor": 12.9}, {"step": "CO2* → CO2(g)", "times": "14", "rev-vdW-DF2": [0.5, 0.5, 10.9, 11.8, 12.4], "r²SCAN+rVV10": [0.74, 0.74, 8.3, 9.7, 10.6], "optB88-vdW": [0.45, 0.45, 11.4, 12.2, 12.8], "RPBE": [-0.37, 0.0, 13.0, 13.1, 13.1], "log10_prefactor": 16.2}, {"step": "2 H* → H2*, with no saddle by assumption", "times": "7/2", "values": "as above"}, {"step": "H2* → H2(g)", "times": "7/2", "values": "as above"}]}]}, "competing_reactions": {"fastest_steps_of_each_reactant_and_ligand": {"Ru(EtCp)2*": [{"step": "Ru(EtCp)2* → Ru(cyclo[C(CHCH3)CHCHCHCH])(EtCp)* + H*", "values": "as above"}, {"step": "Ru(EtCp)2* → Ru(EtCp)2(g)", "rev-vdW-DF2": [1.45, 1.45, 2.1, 4.8, 6.7], "r²SCAN+rVV10": [1.83, 1.83, -1.9, 1.5, 3.8], "optB88-vdW": [1.45, 1.45, 2.1, 4.8, 6.6], "RPBE": [-0.58, 0.0, 13.0, 13.1, 13.1], "log10_prefactor": 17.6}, {"step": "Ru(EtCp)2* + O* → Ru(EtCp)* + cyclo[C(CH2CH3)(O)CHCHCHCH]*", "note": "Its top isn't a converged saddle, but is held where a learned potential's was.", "rev-vdW-DF2": [-0.78, 1.4, 3.3, 4.7], "r²SCAN+rVV10": [-0.78, 1.21, 0.9, 2.9, 4.3], "optB88-vdW": [-0.78, 1.21, 1.0, 3.0, 4.4], "RPBE": [-0.3, 1.22, 0.8, 2.8, 4.3], "log10_prefactor": 13.6}], "O2*": [{"step": "O2* → 2 O*", "note": "Its lowest proposed path had no saddle. Any further barrier is the height of a pose on that path over the lowest one.", "rev-vdW-DF2": [-5.12, 0.0, 13.0, 13.1, 13.1], "r²SCAN+rVV10": [-5.59, 0.0, 13.0, 13.1, 13.1], "optB88-vdW": [-5.11, 0.0, 13.0, 13.1, 13.1], "RPBE": [-4.73, 0.0, 13.0, 13.1, 13.1], "log10_prefactor": 13.1}, {"step": "O2* → O2(g)", "rev-vdW-DF2": [1.0, 1.0, 5.8, 7.5, 8.7], "r²SCAN+rVV10": [0.82, 0.82, 7.7, 9.1, 10.1], "optB88-vdW": [1.02, 1.02, 5.5, 7.3, 8.5], "RPBE": [0.36, 0.36, 12.6, 13.1, 13.1], "log10_prefactor": 16.3}], "NH3*": [{"step": "NH3* → NH3(g)", "rev-vdW-DF2": [1.19, 1.19, 3.7, 5.6, 7.0], "r²SCAN+rVV10": [1.3, 1.3, 2.4, 4.6, 6.1], "optB88-vdW": [1.17, 1.17, 3.9, 5.8, 7.2], "RPBE": [0.64, 0.64, 9.5, 10.4, 11.1], "log10_prefactor": 16.1}, {"step": "NH3* + O* → NH2* + OH*", "rev-vdW-DF2": [0.55, 1.15, 1.0, 3.0, 4.4], "r²SCAN+rVV10": [0.57, 1.22, 0.3, 2.4, 3.9], "optB88-vdW": [0.58, 1.14, 1.1, 3.1, 4.5], "RPBE": [0.66, 1.13, 1.2, 3.2, 4.6], "bonds_at_the_saddle": "N–H 2.07 Å, H–O 0.99 Å", "log10_prefactor": 13.1}, {"step": "NH3* → NH2* + H*", "rev-vdW-DF2": [-0.18, 1.21, 1.0, 3.0, 4.4], "r²SCAN+rVV10": [-0.24, 1.24, 0.7, 2.8, 4.2], "optB88-vdW": [-0.12, 1.27, 0.4, 2.5, 3.9], "RPBE": [-0.01, 1.36, -0.6, 1.7, 3.2], "bonds_at_the_saddle": "N–H 1.42 Å", "log10_prefactor": 13.7}], "(EtCp)*": [{"step": "(EtCp)* → cyclo[C(CHCH3)CHCHCHCH]* + H*", "rev-vdW-DF2": [-0.63, 0.17, 12.1, 12.3, 12.4], "r²SCAN+rVV10": [-0.68, 0.17, 12.1, 12.2, 12.4], "optB88-vdW": [-0.57, 0.24, 11.4, 11.7, 11.9], "RPBE": [-0.48, 0.24, 11.3, 11.6, 11.8], "bonds_at_the_saddle": "C–H 1.46 Å", "log10_prefactor": 13.7}, {"step": "(EtCp)* + O* → cyclo[C(CHCH3)CHCHCHCH]* + OH*", "rev-vdW-DF2": [0.1, 1.27, 0.6, 2.8, 4.3], "r²SCAN+rVV10": [0.13, 1.39, -0.7, 1.7, 3.4], "optB88-vdW": [0.13, 1.32, 0.1, 2.3, 3.9], "RPBE": [0.19, 1.34, -0.2, 2.1, 3.8], "bonds_at_the_saddle": "C–H 1.41 Å, H–O 1.35 Å", "log10_prefactor": 13.9}]}, "the_precursor_alone": {"about": "One dose and purge of the precursor on the clean face at 400 °C, in rev-vdW-DF2's simulation.", "gases_given_off_less_taken_up_per_nm2": {"H2(g)": 7.3, "Ru(EtCp)2(g)": -1.3}, "left_on_each_nm2": {"CCHCHC*": 2.7, "CCHCHC(C)CHC*": 0.63, "CCHC*": 0.59, "CCHCHCCHC*": 0.1}, "one_of_its_routes": "Ru(EtCp)2(g) → Ru(s) + 2 CCHCHC(C)CHC* + 6 H2(g)", "steps": [{"step": "Ru(EtCp)2(g) → Ru(EtCp)2*", "values": "as above"}, {"step": "Ru(EtCp)2* → Ru(cyclo[C(CHCH3)CHCHCHCH])(EtCp)* + H*", "values": "as above"}, {"step": "Ru(cyclo[C(CHCH3)CHCHCHCH])(EtCp)* → Ru(EtCp)* + cyclo[C(CHCH3)CHCHCHCH]*", "values": "as above"}, {"step": "Ru(EtCp)* → Ru(cyclo[C(CHCH3)CHCHCHCH])* + H*", "values": "as above"}, {"step": "Ru(cyclo[C(CHCH3)CHCHCHCH])* → Ru* + cyclo[C(CHCH3)CHCHCHCH]*", "values": "as above"}, {"step": "cyclo[C(CHCH3)CHCHCHCH]* → cyclo[C(CHCH2)CHCHCHCH]* + H*", "times": "2", "values": "as above"}, {"step": "cyclo[C(CHCH2)CHCHCHCH]* → cyclo[C(CHCH)CHCHCHCH]* + H*", "times": "2", "values": "as above"}, {"step": "cyclo[C(CHCH)CHCHCHCH]* → cyclo[C(CHC)CHCHCHCH]* + H*", "times": "2", "values": "as above"}, {"step": "cyclo[C(CHC)CHCHCHCH]* → CHCHCHC(CH)CHC*", "times": "2", "values": "as above"}, {"step": "CHCHCHC(CH)CHC* → CCHCHC(CH)CHC* + H*", "times": "2", "values": "as above"}, {"step": "CCHCHC(CH)CHC* → CCHCHC(C)CHC* + H*", "times": "2", "values": "as above"}, {"step": "2 H* → H2*, with no saddle by assumption", "times": "6", "values": "as above"}, {"step": "H2* → H2(g)", "times": "6", "values": "as above"}, {"step": "Ru* → Ru(s)", "values": "as above"}]}, "by_thermodynamics": {"about": "Each reactant's most favourable overall reaction by itself or with the film, whatever its rate, among the calculated solids and this network's gases, by rev-vdW-DF2's free energy at 300 °C.", "Ru(EtCp)2": {"reaction": "Ru(EtCp)2(g) → Ru(s) + 19/2 C(s) + 9/2 CH4(g)", "electronic energy, and free energy at 200, 300 and 400 °C with each gas at 1 bar, in eV": {"rev-vdW-DF2": [-4.77, -7.06, -7.48, -7.89], "r²SCAN+rVV10": [-4.83, -7.13, -7.55, -7.95], "optB88-vdW": [-4.96, -7.26, -7.68, -8.08], "RPBE": [-3.83, -6.12, -6.54, -6.95]}, "agreement": "The functionals agree on the sign at 300 °C, where they differ by up to 1.14 eV, or 16% of its mean size."}, "O2": {"reaction": "Ru(s) + O2(g) → RuO2(s)", "electronic energy, and free energy at 200, 300 and 400 °C with each gas at 1 bar, in eV": {"rev-vdW-DF2": [-3.52, -2.56, -2.37, -2.18], "r²SCAN+rVV10": [-3.73, -2.77, -2.58, -2.4], "optB88-vdW": [-3.79, -2.83, -2.64, -2.45], "RPBE": [-2.5, -1.54, -1.35]}}, "NH3": {"reaction": "NH3(g) → 3/2 H2(g) + 1/2 N2(g)", "electronic energy, and free energy at 200, 300 and 400 °C with each gas at 1 bar, in eV": {"rev-vdW-DF2": [0.84, -0.01, -0.12, -0.24], "r²SCAN+rVV10": [0.99, 0.14, 0.03, -0.09], "optB88-vdW": [0.77, -0.08, -0.19, -0.31], "RPBE": [0.8, -0.05, -0.16, -0.28]}, "agreement": "The functionals disagree on the sign at 300 °C, where they differ by up to 0.22 eV, or 176% of its mean size."}}, "decomposition_in_the_gas": {"method": "Single points in Gaussian bases in our DFT code, on PBE0-D3(BJ) structures, for the single steps that a search with the learned potential OrbMol-v2 found likeliest. Saddles have transition-state theory's rates, and bonds that break without one a ceiling, from rejoining at every collision. The rates are for 10 Pa of the vapour in 100 Pa of N2, and are forward ones alone, so less is lost where the products rejoin. Surfaces, chains and routes of several steps aren't counted, and can be far faster. Against 5 measured rates of silanes' and aluminium alkyls' eliminations at high pressure, the rates were off by a mean factor of 18.1 in ωB97M-V, 19.8 in PBE0-D3(BJ) and 86.0 in r²SCAN-D4. As free-energy barriers, in ωB97M-V, 8 differences between them of over 0.2 eV (0.68 on average) were 29% off, and 100% had the right sign. So ωB97M-V missed our pass mark (tenfold, with differences under 50% off and 85% right in sign). No transition metal's rate was checked, nor the slowing at low pressure. These rates aren't in the simulation.", "Ru(EtCp)2": {"fastest_at_400_°C": "Ru(EtCp)2 → Ru(cyclo[C(CH2)CHCHCHCH])(EtCp) + CH3", "log10 of a ceiling on the calculated channels' forward rate per second at 200, 300 and 400 °C": {"ωB97M-V": [-18.3, -11.7, -7.0], "PBE0-D3(BJ)": [-16.8, -10.4, -5.9], "r²SCAN-D4": [-13.3, -7.5, -3.5], "ωB97M(2)": [-18.6, -11.9, -7.2], "CCSD(T)": [-17.8, -11.2, -6.6]}}, "O2": {"fastest_at_400_°C": "O2 → 2 O", "log10 of a ceiling on the calculated channels' forward rate per second at 200, 300 and 400 °C": {"ωB97M-V": [-48.3, -38.7, -32.0], "PBE0-D3(BJ)": [-49.1, -39.4, -32.5], "r²SCAN-D4": [-51.4, -41.2, -34.1], "ωB97M(2)": [-47.9, -38.4, -31.7], "CCSD(T)": [-45.8, -36.6, -30.2]}}, "NH3": {"fastest_at_400_°C": "NH3 → NH2 + H", "log10 of a ceiling on the calculated channels' forward rate per second at 200, 300 and 400 °C": {"ωB97M-V": [-38.2, -29.6, -23.6], "PBE0-D3(BJ)": [-36.8, -28.6, -22.7], "r²SCAN-D4": [-36.3, -28.1, -22.3], "ωB97M(2)": [-38.4, -29.8, -23.8], "CCSD(T)": [-37.9, -29.4, -23.5]}}}}, "simulated_growth": {"about": "Simulated every 25 °C. Growth is the metal's atoms a nm² in the last cycle, and counts from 0.15. It's unlimited, as in chemical vapour deposition, if it's over 30 or if a dose of the precursor by itself still deposits over a quarter as much after 200 to 1,900 s of it, on the shared steps, which lack any traps or routes that this cycle's add. That deposit may then still be changing, by tenfold or more. What one reactant deposits otherwise is named at about that share, and etching is a net loss of the metal. Such rates assume an endless supply of gas. Self-limited growth needn't be saturated, since the cycle may clear the residues that stop a reactant by itself. A window is where growth is self-limited, the metal's share of the deposit is within 9 at.% of the film's, the precursor doesn't go on depositing with its residues, and no foreign solid is named. One is named only if it's favoured at the end of every dose (in unlimited growth, of the precursor's), among the elements and the incomplete set of compounds, nearly all binary, that were calculated. The face also has to hold over one atom a nm² of each of its foreign elements, even if only in whole ligands, so a solid may be favoured within a window too. Of several, the one that gains most for each of its atoms is named, though another may be more stable. Wherever growth passed those tests as self-limited, up to five cycles were also run with the precursor's dose 100 times as long, and likewise with that of any co-reactant with Al or Zn. The precursor's part of a deposit is its metal, and that co-reactant's is all the rest. Unless that part was then under 4.5 atoms a nm², or under 7.5 times the usual growth, whole runs followed with the dose 10 and 100 times as long, and one that swings gives its mean. A rise from one length to the next is steep if each usual dose's length adds over 0.15 atoms a nm², and over a quarter of the usual growth. Growth doesn't count as self-limited where that part passes 45 atoms a nm² (80 for the precursor on a metal, with a co-reactant of Si or B, or with one of Al or Zn where the precursor alone deposits under 0.15) with or after a steep rise, even if it then levels off. Where the hundredfold dose gave under 45, but over 13.5 and over 22.5 times the usual growth, a dose 1,000 times as long was run too, which counts only if its own rise is steep. All those runs start from the clean face, which a longer dose can poison sooner, so a rise can be missed. The amounts are given up to 400 °C, and not for the further runs. All four functionals put every checked deposition from a halide, a carbonyl or RuO4 too far uphill, by about half of its enthalpy's mean size, so a lack of growth, or etching, may be false even where they agree.", "doubt": "The precursor's carbon has no sink in the model's main runs, so any that stays shuts the face, and limits the growth by assumption. A lack of deposition by the precursor alone, or a window's upper end, is therefore no sign that it's stable. In the other limit, if its carbon can also become graphite with no barrier, which may be too easy, the precursor alone first goes on depositing at 250 °C in rev-vdW-DF2. Only bare C atoms and chains become graphite, so any other fragments can jam the face, and delay that by over 100 K. RuO2 leaves as fast as its vapour pressure in the model allows at 500 °C in RPBE. That rate is an upper bound, and the pressure can be several powers of ten off, so any etching, onset or end of growth there is unsure. Up to 400 °C the film is etched as RuO4 in only some functionals (350 to 400 °C in RPBE), so that may be their error. Whether rev-vdW-DF2 has a window rests on which adsorbates are assumed to crowd each other.", "rev-vdW-DF2": {"outcomes": {"50 to 175 °C": "no growth of Ru, with solid RuO2 favoured", "200 °C": "self-limited growth", "225 °C": "no growth of Ru, with solid RuO2 favoured", "250 to 275 °C": "self-limited growth, with solid RuO2 favoured", "300 to 650 °C": "self-limited growth"}, "°C": [100, 150, 200, 250, 300, 350, 400], "Ru in a cycle": [0, 0, 0.82, 1.2, 1.4, 1.5, 1.6], "Ru from the precursor alone, with no sink for its carbon": [0, 0, 0, 0, 0, 0, 0], "Ru from the precursor alone, if its residues can form solids, and its carbon graphite, with no barrier": [0, 0, 0, 1.8, 3.1, 43, 700], "C left in broken ligands by its first dose": [18, 18, 18, 18, 18, 18, 18], "at_175_°C_where_the_cycles_give_no_growth": {"left_on_each_nm2": {"O*": 16, "RuO(EtCp)*": 2.2, "CCHCHC*": 0.25}}}, "r²SCAN+rVV10": {"outcomes": {"50 to 250 °C": "no growth of Ru, with solid RuO2 favoured", "275 to 325 °C": "self-limited growth, with solid RuO2 favoured", "350 to 650 °C": "self-limited growth"}, "°C": [100, 150, 200, 250, 300, 350, 400], "Ru in a cycle": [0, 0, 0, 0, 1.3, 1.3, 1.4], "Ru from the precursor alone, with no sink for its carbon": [0, 0, 0, 0, 0, 0, 0], "Ru from the precursor alone, if its residues can form solids, and its carbon graphite, with no barrier": [0, 0, 0, 1.6, 1.9, 4.8, 87], "C left in broken ligands by its first dose": [20, 19, 19, 19, 18, 18, 18], "at_250_°C_where_the_cycles_give_no_growth": {"left_on_each_nm2": {"O*": 16, "RuO(EtCp)*": 2.3}, "most_limiting_step": "Ru(EtCp)* → Ru(cyclo[C(CHCH3)CHCHCHCH])* + H*, in the dose and purge of NH3. Its barrier on the bare face is 0.71 eV. Made ten times faster both ways, it raises the growth a few cycles later from 3.1e-05 to 0.00026, the most of 25 tried that pile up no residue. Over the last 20 of 200 more cycles the mean growth is 0.00026 with that haste, and 3.1e-05 without."}}, "optB88-vdW": {"outcomes": {"50 to 250 °C": "no growth of Ru, with solid RuO2 favoured", "275 to 300 °C": "self-limited growth, with solid RuO2 favoured", "325 to 650 °C": "self-limited growth"}, "°C": [100, 150, 200, 250, 300, 350, 400], "Ru in a cycle": [0, 0, 0, 0, 1.4, 1.5, 1.5], "Ru from the precursor alone, with no sink for its carbon": [0, 0, 0, 0, 0, 0, 0], "Ru from the precursor alone, if its residues can form solids, and its carbon graphite, with no barrier": [0, 0, 0, 1.9, 3.5, 43, 640], "C left in broken ligands by its first dose": [18, 18, 18, 18, 17, 17, 15], "at_250_°C_where_the_cycles_give_no_growth": {"left_on_each_nm2": {"O*": 16, "RuO(EtCp)*": 2.3}, "most_limiting_step": "Ru(EtCp)* → Ru(cyclo[C(CHCH3)CHCHCHCH])* + H*, in the dose and purge of NH3. Its barrier on the bare face is 0.83 eV. Made ten times faster both ways, it raises the growth a few cycles later from 3.6e-06 to 3.6e-05, the most of 29 tried that pile up no residue. Over the last 20 of 200 more cycles the mean growth is 3.6e-05 with that haste, and 3.7e-06 without."}}, "RPBE": {"outcomes": {"50 to 300 °C": "no growth of Ru, with solid RuO2 favoured", "325 to 650 °C": "etching"}, "°C": [100, 150, 200, 250, 300, 350, 400], "Ru in a cycle": [0, 0, 0, 0, -0.0096, -1.1, -1.2], "Ru from the precursor alone, with no sink for its carbon": [0, 0, 0, 0, 0, 0, 0], "Ru from the precursor alone, if its residues can form solids, and its carbon graphite, with no barrier": [0, 0, 0, 0, 0, 0, 0], "C left in broken ligands by its first dose": [0, 0, 0, 0, 0, 0, 0], "at_300_°C_where_the_cycles_give_no_growth": {"left_on_each_nm2": {"O*": 14}}}, "rev-vdW-DF2, if every adsorbate crowds every other": {"50 to 225 °C": "no growth of Ru, with solid RuO2 favoured", "250 to 450 °C": "no growth of Ru, with solid C favoured", "475 to 500 °C": "no growth of Ru, with solid RuO2 favoured", "525 °C": "no growth of Ru", "550 to 650 °C": "self-limited growth"}}, "one_simulated_cycle": {"about": "Cycle 3 of rev-vdW-DF2's simulation at 350 °C, on each nm². Only the largest amounts are given.", "doses": [{"dose": "Ru(EtCp)2", "gases_given_off_less_taken_up": {"H2(g)": 9.3, "CO2(g)": 3.6, "Ru(EtCp)2(g)": -1.5, "CO(g)": 1.1, "H2O(g)": 0.26}, "left_after_its_purge": {"O*": 7.3, "CCHCHC*": 3.5, "C*": 0.34, "CCHC*": 0.31, "CCHCHC(C)CHC*": 0.1, "CCHCHCCHC*": 0.074}}, {"dose": "O2", "gases_given_off_less_taken_up": {"O2(g)": -21, "CO2(g)": 16, "H2(g)": 3.6, "H2O(g)": 0.3}, "left_after_its_purge": {"O*": 16}}, {"dose": "NH3", "gases_given_off_less_taken_up": {"O2(g)": 0.0058}, "left_after_its_purge": {"O*": 16}}]}, "simulated_window_up_to_400_°C": {"rev-vdW-DF2": "200 and 300 to 400 °C", "r²SCAN+rVV10": "350 to 400 °C", "optB88-vdW": "325 to 400 °C", "RPBE": "none", "agreement": "The functionals disagree on whether there is one.", "rev-vdW-DF2, if every adsorbate crowds every other": "none", "what the precursor's own deposition leaves of each window if its carbon can also become graphite with no barrier": {"rev-vdW-DF2": "200 °C", "r²SCAN+rVV10": "none", "optB88-vdW": "none"}, "caveat": "Within rev-vdW-DF2's window, a long dose of the precursor by itself favours solid C. It might go on decomposing on that solid, which the model can't show, so a real window may end far lower.", "solids_within_a_cycle": "At 350 °C rev-vdW-DF2 favours solid C after Ru(EtCp)2, by 0.61 eV an atom; and RuO2 after O2, by 0.64 eV an atom; and RuO2 after NH3, by 0.34 eV an atom. The model keeps such atoms on top, for another dose to remove, so a real film may be less pure, or that solid.", "self-limited growth, without the window's other conditions": {"rev-vdW-DF2": "200 and 250 to 400 °C", "r²SCAN+rVV10": "275 to 400 °C", "optB88-vdW": "275 to 400 °C", "RPBE": "none"}}}